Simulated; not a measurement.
{"formula": "RbPb2UBr8", "space_group": "P2/m", "property": "magnetic ground state among collinear orders", "method": {"name": "r²SCAN+U (U = 1 eV on uranium)", "program": "dft", "known_error": "On oxides and halides of Ce and uranium we have tested it on only two measured magnets, which are too few to give its error."}, "notes": ["The moments are spins alone, and a site's is that within a sphere whose radius is about 0.4 of its atom's shortest bond.", "The values with spin–orbit coupling rest on a further run, with no atom moved and the spins started along c. All the others leave it out. A small change in an actinide's spin doesn't show that the coupling matters little.", "The moments on uranium are the spins alone, without the orbital moment, which opposes the spin and is usually as large or larger. The real moments on uranium, and their order, may be quite different, or they may vanish.", "Without spin–orbit coupling, the gap in r²SCAN+U of a compound of Pb, Bi or Po can be far wider than the real one, as it is in PbTe and Bi₂Te₃.", "With spin–orbit coupling a gap in r²SCAN+U is usually too narrow, so it needn't be nearer the real one than the gap without."], "caution": "Some of these results are doubtful; see the notes after them.", "values": {"magnetic_order": "ferromagnetic", "kind_of_order_is_decided_in_this_method": false, "net_moment_μB_per_formula_unit": 3.0, "magnetisation_T": 0.074, "site_moments_μB": {"U": 2.77}, "with_spin_orbit": {"sizes_of_spin_moments_μB": {"U": 2.64}, "net_spin_moment_μB_per_formula_unit": 2.88}, "without_it_on_the_same_k_points": {"sizes_of_spin_moments_μB": {"U": 2.77}, "net_spin_moment_μB_per_formula_unit": 3.0}, "list_of_orders": [{"order": "spins opposed in none of the U–U pairs at 6.91 Å, all at 7.32 Å and all at 9.33 Å", "energy_meV_per_magnetic_atom": -1.7}, {"order": "spins opposed in all of the U–U pairs at 6.91 Å, none at 7.32 Å and none at 9.33 Å", "energy_meV_per_magnetic_atom": -1.7}, {"order": "spins opposed in none of the U–U pairs at 6.91 Å, all at 7.32 Å and none at 9.33 Å", "energy_meV_per_magnetic_atom": -1.7}, {"order": "spins opposed in all of the U–U pairs at 6.91 Å, none at 7.32 Å and all at 9.33 Å", "energy_meV_per_magnetic_atom": -1.7}, {"order": "parallel spins", "energy_meV_per_magnetic_atom": 0}]}, "structure": {"cell": {"a": 6.905, "b": 9.329, "c": 7.321, "beta": 90.54}, "sites": [["Rb", "1a", 0, 0, 0], ["Pb", "2l", 0.5, 0.2468, 0.5], ["U", "1b", 0, 0.5, 0], ["Br", "2m", 0.2643, 0, 0.6214], ["Br", "2n", 0.2405, 0.5, 0.6663], ["Br", "4o", 0.2531, 0.2806, 0.156]], "relaxed_in": "r²SCAN+U (U = 1 eV on uranium)", "starting_structure": "a calculated one from the Alexandria database"}, "ground_state": {"method": "r²SCAN+U", "program": "dft", "energy_above_hull_meV_per_atom": 58}, "notes_on_the_results": {"notes": ["By their coarse meshes of k-points, the list's energies can be several meV off.", "The magnetic order is undecided, since the lowest states are too close to rank with confidence. One of them has opposed spins and no net moment, and the values are for another.", "This is the lowest state found from nine collinear starts. The list's distances and energies, per U, are from rougher runs with fewer k-points, on the structure relaxed from parallel spins. With the full k-points, and relaxed only where that promised a gain, the best other state lies 0.2 meV per U higher. The gap depends on the order: in r²SCAN+U and on the same k-points, another state, with opposed spins and no net moment, has a gap that is 0.09 eV wider. The list leaves out further states, from −0.5 up.", "The electrons with a U may settle in several states, and this is the lowest that a search found in this cell."]}}